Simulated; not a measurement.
{"formula": "Na2TlGdI6", "space_group": "C2", "property": "refractive index and optical absorption", "method": {"name": "r²SCAN+rVV10 by independent particles, moved to HSE06's gap, without excitons, local fields, phonons or spin–orbit coupling", "program": "dft", "known_error": "We have no test on magnets, and in our tests on 54 other crystals with direct gaps over 1.2 eV, it missed the refractive index measured below the gap by 3% on average."}, "notes": ["In a magnet one shift for all transitions is crude, and those within an ion's own shell, which colour many such crystals, are missing. If p, d or f levels of Tl and I form a band edge, spin–orbit coupling mixes them, which can brighten a weak or forbidden transition, though not one that parity forbids, and can shrink the spread between polarisations. r²SCAN+rVV10 misplaces the f levels of Gd, so the transitions from or to them are unreliable.", "Spin–orbit coupling, which is left out, narrows the band gap by an estimated 0.34 eV, and may move the onsets by as much.", "The onsets share the error of HSE06's gap. In our tests on ten halides of Tl or Pb, HSE06 without spin–orbit coupling missed the measured gap by 0.3 eV on average, either way.", "Coordinates of k are in the reciprocal axes of the conventional cell.", "The remaining notes are on the crystal's structure and ground state.", "Without spin–orbit coupling, the gap in r²SCAN+rVV10 of a halide of Tl or Pb is typically about 10% too narrow.", "With spin–orbit coupling a gap in r²SCAN+rVV10 is usually too narrow, so it needn't be nearer the real one than the gap without.", "r²SCAN+rVV10 can choose the wrong magnetic order, or give one to a crystal that really has none."], "caution": "The crystal's structure or ground state is in some doubt; see the notes after the results.", "structure": {"cell": {"a": 7.771, "b": 13.581, "c": 8.348, "beta": 109.13}, "sites": [["Na", "2a", 0, 0, 0], ["Na", "2a", 0, 0.3379, 0], ["Tl", "2b", 0, 0.8397, 0.5], ["Gd", "2a", 0, 0.6711, 0], ["I", "4c", 0.2447, 0.829, 0.2256], ["I", "4c", 0.2373, 0.5122, 0.2253], ["I", "4c", 0.2444, 0.6672, 0.776]], "relaxed_in": "r²SCAN+rVV10", "starting_structure": "a calculated one, made by putting other elements into a structure from the Materials Project or the Crystallography Open Database and relaxing it with the learned potential PET-OMat"}, "values": {"refractive_index_at_long_wavelengths": 1.9, "electronic_permittivity": 3.63, "refractive_index_at_589_nm": 1.96, "refractive_index_at_589_nm_by_polarisation": {"along a": 1.94, "along b": 1.96, "perpendicular to the ab plane": 1.97}, "birefringence_at_long_wavelengths": 0.028, "birefringence_at_589_nm": 0.032, "abbe_number": 24, "onset_of_direct_absorption_at_1_per_μm_eV": 4.15, "onset_above_band_gap_eV": 0.39, "onset_of_direct_absorption_at_10_per_μm_eV": 5.07, "direct_absorption_at_589_nm_per_μm": 0, "efficiency_of_an_ideal_solar_cell_0.5_μm_thick_by_direct_absorption_percent": 0.0}, "ground_state": {"method": "r²SCAN+rVV10", "program": "dft", "energy_above_hull_meV_per_atom": 19, "magnetic_order": "ferromagnetic", "kind_of_order_is_decided_in_this_method": false}, "notes_on_the_results": {"notes": ["Every transition is moved up by 1.48 eV, which makes the least direct gap 3.93 eV, as in HSE06. The band gap in HSE06 is 3.75 eV, and without phonons nothing is absorbed between the two.", "The transition across r²SCAN+rVV10's least direct gap, at a point near k = (0.22, 0, 0.27), is forbidden or nearly so: its Kane energy 2|p|²/m is under 0.01 eV. The first transition at that point whose mean Kane energy is 1 eV or more lies 1.48 eV higher.", "Some polarisation reaches 1 per μm at 4.12 eV, and at 4.43 eV all of them do, a spread of 0.30 eV. The first polarisation lies along b and the last at 31° from a, 90° apart. In between, the strongest absorption falls back to 0.83 per μm, at 4.36 eV.", "Up to 11 eV, the mean ε₂, smoothed by 0.1 eV, has peaks of 0.40 at 4.6 eV, 7.5 at 6.5 eV and 4.8 at 9.6 eV.", "The remaining notes are on the crystal's structure and ground state.", "The magnetic order is undecided, since the lowest states are too close to rank with confidence. The spins lie 7.8 Å or more apart and hardly couple, so they would be paramagnetic at all but the lowest temperatures."]}, "run_times": {"this_property": ["HSE06 single point with band energies (10 atoms, 3×3×3 k-mesh, bands at 7 k-points, spin-polarised): 57 s on 16 vCPUs (Intel Xeon).", "r²SCAN+rVV10 single point with independent-particle optics (10 atoms, 100 k-points, 161 bands, k·p interpolation between the k-points, spin-polarised): 94 s on 16 vCPUs (Intel Xeon).", "r²SCAN+rVV10 single point with independent-particle optics (10 atoms, 100 k-points, 1 k-point for the optics, 35 empty bands, spin-polarised): 89 s on 16 vCPUs (Intel Xeon).", "Together these used 64 vCPU-minutes."]}}